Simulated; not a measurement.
{"formula": "CsScNpS5", "space_group": "Cmcm", "property": "electric field gradients and quadrupole couplings", "method": {"name": "r²SCAN+rVV10", "program": "dft", "known_error": "In our tests on 74 crystals, none a known magnet or with a U, 83 quadrupole couplings lay typically 10% from the measured ones, but small ones can be far off, and in four salts with nearly degenerate d orbitals Fe's Mössbauer splittings were mostly 1.6 to 3 times too large."}, "notes": ["The gradients are for atoms at rest. Vzz is the tensor's principal value of largest size. A coupling is the size of eQVzz/h, for the isotope's tabulated quadrupole moment Q (Stone, IAEA, INDC(NDS)-0833, 2021). A site's number counts its element's sites in the structure's order.", "Spin–orbit coupling is left out, which can move the gradients at and beside Np. In our tests it moved some heavy elements' by next to nothing, and Bi's in Bi₂Se₃ by over half.", "The gradients are those of the magnetic state, whose order, uneven filling of the orbitals or slight distortion can give a site a gradient or an asymmetry that the structure's symmetry forbids. Where it makes a site's atoms differ, the largest is given. An NQR line leaves out the hyperfine field of that order, which would split it.", "The remaining notes are on the crystal's structure and ground state.", "A partly filled 5f shell has several states in r²SCAN, and a calculation can end in one that is up to 0.1 eV per atom above the lowest, with another gap and another ranking of the magnetic orders.", "The ground state's moments on neptunium are the spins alone, without the orbital moments that spin–orbit coupling brings. The real moments on neptunium, and their order, may be quite different, or they may vanish.", "r²SCAN puts the filled 5f levels of neptunium too high and the empty ones too low, so the real gap may be much wider than r²SCAN's.", "r²SCAN+rVV10 can choose the wrong magnetic order, or give one to a crystal that really has none."], "caution": "The crystal's structure or ground state is in some doubt; see the notes after the results.", "structure": {"cell": {"a": 3.9, "b": 20.799, "c": 10.072}, "sites": [["Cs", "4c", 0, 0.1622, 0.25], ["Sc", "4a", 0, 0, 0], ["Np", "4c", 0, 0.3841, 0.25], ["S", "4c", 0, 0.9779, 0.25], ["S", "8f", 0, 0.1985, 0.6467], ["S", "8f", 0, 0.4177, 0.5145]], "relaxed_in": "r²SCAN+rVV10", "starting_structure": "a guess, made by putting other elements into another crystal's structure, and relaxing or resizing it with learned potentials"}, "values": {"sites": {"Cs": {"Vzz_1e21_V_per_m2": 5.97, "asymmetry": 0.11, "isotope": "133Cs", "quadrupole_coupling_size_MHz": 0.495, "highest_NQR_line_MHz": 0.106}, "Sc": {"Vzz_1e21_V_per_m2": -1.36, "asymmetry": 0.7, "Vzz_axis": "along a", "isotope": "45Sc", "quadrupole_coupling_size_MHz": 7.24, "highest_NQR_line_MHz": 1.47}, "Np": {"Vzz_1e21_V_per_m2": null}, "S1": {"Vzz_1e21_V_per_m2": -1.81, "asymmetry": 0.71, "isotope": "33S", "quadrupole_coupling_size_MHz": 3.04, "highest_NQR_line_MHz": 1.64}, "S2": {"Vzz_1e21_V_per_m2": 23.7, "asymmetry": 0.0, "isotope": "33S", "quadrupole_coupling_size_MHz": 39.8, "highest_NQR_line_MHz": 19.9}, "S3": {"Vzz_1e21_V_per_m2": -1.01, "asymmetry": 0.57, "isotope": "33S", "quadrupole_coupling_size_MHz": 1.69, "highest_NQR_line_MHz": 0.891}}}, "ground_state": {"method": "r²SCAN+rVV10", "program": "dft", "energy_above_hull_meV_per_atom": 0, "magnetic_order": "ferromagnetic", "kind_of_order_is_decided_in_this_method": false}, "notes_on_the_results": {"notes": ["In 10²¹ V/m², Vzz comes out as −19.4 (asymmetry 0.64) at Np. That isn't given as a value, since the f shell may be partly filled, and this calculation can't be relied on for which of its orbitals are filled.", "The remaining notes are on the crystal's structure and ground state.", "The magnetic order is undecided, since the lowest states are too close to rank with confidence."]}, "run_times": {"this_property": ["r²SCAN+rVV10 single point with electric field gradients (16 atoms, 120 k-points, spin-polarised): 59 s on 16 vCPUs (Intel Xeon)."]}}